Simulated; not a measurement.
{"formula": "CsNpSiS4", "space_group": "P-1", "property": "relaxed structure and formation energy", "method": {"name": "r²SCAN+rVV10", "program": "dft", "known_error": "On compounds of Pa to Cm in our tests, with or without rVV10, it missed over 50 measured formation enthalpies by 0.07 to 0.08 eV per atom and 147 volumes by 2.2% on average."}, "notes": ["A learned potential took the relaxation's first steps, and DFT finished it. No distortion of lower symmetry was looked for, except any that an order of spins or orbitals brings, so the crystal may be unstable against one.", "The values with spin–orbit coupling rest on a further run, with no atom moved and the spins started along c. All the others leave it out. With Pa to Cm we haven't tested the coupling's effect on the formation energy against measurement, and it can differ much between functionals and between programs.", "The hull is built from a list of measured and predicted phases of these elements, in the same method. Most of those were relaxed by a learned potential and then loosely by DFT, which in a few left the potential's cell as it was.", "In our tests the cohesive energies of Th to Cm missed by up to 1 eV per atom.", "A label such as S1 counts that element's sites, in the structure's order.", "Our list of phases has no other structure of this formula, so none was compared.", "A partly filled 5f shell has several states in r²SCAN, and a calculation can end in one that is up to 0.1 eV per atom above the lowest, with another gap and another ranking of the magnetic orders. An order of the 5f electrons can distort a crystal far more here than it really does: in our tests it strained a cubic one by 3.5%.", "The moments on neptunium are the spins alone, without the orbital moment, which opposes the spin and is usually as large or larger. The real moments on neptunium, and their order, may be quite different, or they may vanish.", "Neptunium has no stable isotope, so this crystal is radioactive.", "With spin–orbit coupling a gap in r²SCAN+rVV10 is usually too narrow, so it needn't be nearer the real one than the gap without.", "r²SCAN+rVV10 can choose the wrong magnetic order, or give one to a crystal that really has none."], "caution": "Some of these results are doubtful; see the notes after them.", "structure": {"cell": {"a": 6.406, "b": 6.714, "c": 9.404, "alpha": 89.72, "beta": 70.39, "gamma": 85.38}, "sites": [["Cs", "2i", 0.2207, 0.2507, 0.0654], ["Np", "2i", 0.2718, 0.2809, 0.544], ["Si", "2i", 0.2954, 0.7477, 0.3264], ["S", "2i", 0.0968, 0.7609, 0.1882], ["S", "2i", 0.0978, 0.7289, 0.558], ["S", "2i", 0.473, 0.5092, 0.7183], ["S", "2i", 0.4967, 0.9913, 0.3005]], "relaxed_in": "r²SCAN+rVV10", "before_relaxation": {"source": "a calculated one from the Alexandria database", "space_group": "P2_1/m", "cell": {"a": 6.52, "b": 6.696, "c": 9.506, "beta": 108.1}, "sites": [["Cs", "2e", 0.2305, 0.25, 0.436], ["Np", "2e", 0.2694, 0.25, 0.9515], ["Si", "2e", 0.7137, 0.25, 0.8375], ["S", "2e", 0.9059, 0.25, 0.6938], ["S", "2e", 0.9125, 0.25, 0.0619], ["S", "4f", 0.498, 0.0001, 0.8025]]}}, "values": {"formation_energy_eV_per_atom": -1.572, "energy_above_hull_meV_per_atom": 0, "cohesive_energy_eV_per_atom": 4.83, "band_gap_eV": 1.9, "gap_is_direct": true, "least_direct_gap_eV": 1.9, "density_g_per_cm3": 4.6, "volume_Å3_per_atom": 27.12, "magnetic_order": "antiferromagnetic", "kind_of_order_is_decided_in_this_method": false, "net_moment_μB_per_formula_unit": 0.0, "formation_energy_with_spin_orbit_eV_per_atom": -1.54, "band_gap_with_spin_orbit_eV": 1.67, "dimensions_of_bonding": 3, "is_polar": false, "nearest_neighbours_Å": {"Si–S": 2.1, "Np–S": 2.84, "Cs–S": 3.44}, "neighbours": {"Cs": "9 S (8 at 3.44 to 3.72 and 1 at 4.21 Å) and 1 Si at 3.94 Å [1 more S at 4.39 Å]", "Np": "7 S at 2.84 to 3.11 Å [1 more S at 3.82 Å]", "Si": "4 S (1 at 2.10 and 3 at 2.13 Å) [SiS₄ tetrahedron, angles 104 to 114°]", "S1": "1 Si at 2.10 Å, 1 Np at 2.85 Å and 4 Cs (3 at 3.54 to 3.62 and 1 at 4.21 Å)", "S2": "1 Si at 2.13 Å, 2 Np at 2.84 and 3.11 Å and 1 Cs at 3.44 Å", "S3 and S4": "1 Si at 2.13 Å, 2 Np at 2.89 to 2.94 Å and 2 Cs at 3.62 to 3.72 Å"}, "shortest_distances_of_other_pairs_Å": {"Np–Si": 3.37}, "lowest_mixture_of_other_formulas": [{"formula": "Cs2Si2S5", "space_group": "C2/c", "share_of_atoms": 0.643, "formation_energy_eV_per_atom": -1.208, "structure_is_by_analogy": true}, {"formula": "Np2S3", "space_group": "Pnma", "share_of_atoms": 0.357, "formation_energy_eV_per_atom": -2.137, "structure_is_from": "the Materials Project"}], "energy_above_that_mixture_meV_per_atom": -32}, "notes_on_the_results": {"notes": ["The lowest orders lie so close that the rougher and the final runs rank them differently, so the kind of order isn't decided.", "The crystal's relaxation began in space group P2_1/m with 14 atoms in the primitive cell, and didn't keep that symmetry.", "Through its 7 S, Np shares edges with 3 Np and 3 Si, and a corner with 1 Si. Through its 4 S, Si shares edges with 3 Np, and a corner with 1 Np. That count leaves out Cs.", "The formation energy is relative to bcc Cs, α-Np, diamond Si and orthorhombic S₈.", "Against the structure on which the magnetic orders were first compared, the lowest one's relaxation strains the crystal by up to 5.4% and shifts atoms by up to 0.21 Å.", "The band gap is direct, at a point near k = (0.36, 0.5, −0.04). The conduction bands are as low at a point near k = (0.33, 0, 0.17), to within 0.01 eV. r²SCAN puts the filled 5f levels of neptunium too high and the empty ones too low, so the real gap may be much wider than r²SCAN's. Here k is in the reciprocal axes of the conventional cell."]}, "run_times": {"relaxation_and_ground_state": ["The learned potential PET-OMat, first guess at the structure, which DFT may not use (14 atoms): 7 s on 4 vCPUs (Intel Xeon).", "r²SCAN+rVV10 single point, 5 runs (14 atoms, 24 k-points, spin-polarised): from 73 s (light settings) to 3.2 min on 4 vCPUs (Intel Xeon), summing to 11 min.", "r²SCAN+rVV10 single point, 15 runs (spin-polarised): from 15 s (28 atoms, 12 k-points, light settings) to 10 min (28 atoms, 64 k-points) on 16 vCPUs, summing to 35 min.", "r²SCAN+rVV10 single point (28 atoms, 64 k-points, spin-polarised): 17 min on 32 vCPUs (Intel Xeon).", "r²SCAN+rVV10 relaxation (14 atoms, 24 k-points, spin-polarised, 11 steps): 5.0 min on 16 vCPUs (Intel Xeon).", "r²SCAN+rVV10 relaxation (28 atoms, 12 k-points, spin-polarised, 14 steps): 33 min on 32 vCPUs (Intel Xeon).", "r²SCAN+rVV10 relaxation, with its SCF unconverged (28 atoms, 12 k-points, spin-polarised, 5 steps): 14 min on 16 vCPUs (Intel Xeon).", "r²SCAN+rVV10 single point with band energies, 4 runs (14 atoms, spin-polarised): from 3.6 min (18 k-points, bands at 16 k-points) to 14 min (120 k-points, bands at 106 k-points) on 16 vCPUs (Intel Xeon), summing to 35 min.", "r²SCAN+rVV10+SOC single point with band energies, 2 runs (14 atoms, 18 k-points): 8.1 min (bands at 16 k-points) and 24 min (with a search for the band edges over many further k-points) on 16 vCPUs (Intel Xeon).", "Together these used 60 vCPU-hours."]}}